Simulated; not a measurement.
{"formula": "Ag3Fe(CN)6", "space_group": "P-31m", "property": "lattice thermal conductivity", "of": {"temperature_K": 600}, "method": {"name": "the phonons' Boltzmann equation by relaxation times, with three-phonon and isotope scattering but none by spins, and wave-like tunnelling between branches, on forces from r²SCAN", "program": "The DFT code and phono3py 4.13, with our own scripts for the force constants", "known_error": "In our tests near 300 K, some in PBEsol, crystals that were too anharmonic for this method or had imaginary modes came out at 0.3 to 4 times the measured value."}, "notes": ["The crystal is taken as perfectly ordered, and any mixing of its elements on one kind of site, as in a solid solution, would usually lower the conductivity, and greatly if their masses differ widely.", "Wavevectors q are in the reciprocal axes of the conventional cell.", "The remaining notes are on the crystal's structure and ground state.", "r²SCAN can choose the wrong magnetic order, or give one to a crystal that really has none."], "caution": "Some of these results are doubtful; see the notes after them.", "values": {"conductivity_W_per_m_K": null}, "structure": {"cell": {"a": 6.642, "c": 7.526}, "sites": [["Ag", "3f", 0.5, 0, 0], ["Fe", "1b", 0, 0, 0.5], ["C", "6k", 0.2245, 0, 0.3431], ["N", "6k", 0.3471, 0, 0.2334]], "relaxed_in": "r²SCAN", "starting_structure": "a calculated one from the Materials Project"}, "ground_state": {"method": "r²SCAN", "program": "dft", "energy_above_hull_meV_per_atom": 436, "magnetic_order": "ferromagnetic", "kind_of_order_is_decided_in_this_method": false}, "notes_on_the_results": {"notes": ["The conductivity isn't settled, since the fitted force constants give imaginary phonons, among them a long sound wave of 4i cm⁻¹ at q = (1/7, 0, 0) (in the Brillouin zone of P-31m), moving the atoms mostly perpendicular to c, with 60% of its kinetic energy on Ag, 16% on N, 14% on C and 11% on Fe, which may be the fit's error or a real instability.", "With the imaginary modes simply left out, phono3py gives 1.1 W/(m K) at 600 K, as a mean over directions, with principal values from 0.68 to 1.9. That is by relaxation times and tunnelling, and without four-phonon scattering. It may be far off, and counts as no value. In our test in DFT, five real crystals with modes of up to 110i cm⁻¹ came out at 0.3 to 1.9 times their measured conductivities.", "The forces are those of the ferromagnetic state that was calculated, at 0 K. Its spins then have less symmetry than the crystal, so the fit averages the force constants over their domains, and misses the harmonic forces by 6.8%. Heat that the spins carry is left out, and so is their scattering of phonons. That scattering would lower the lattice's part, above all where the spins are disordered. In our test at 300 K, MnF₂, MnO and MnTe, and NiO and Fe₂O₃ with a U, came out at 0.7 to 1.4 times their measured conductivities, but Cr₂O₃ at 3.4 times.", "In its harmonic spectrum, by frozen waves, a mode at Γ or on the zone's boundary is too soft, beside the calculation's noise, to be sure of its frequency or that it's real.", "The remaining notes are on the crystal's structure and ground state.", "The magnetic order is undecided, since the lowest states are too close to rank with confidence.", "The gap depends on the order: in r²SCAN and on the same k-points, another state, with opposed spins and no net moment, has a gap that is 0.08 eV wider.", "A distortion to a lower symmetry strains the crystal by up to 1.4% and shifts atoms by up to 0.03 Å, which is averaged out in the structure that is given.", "Without a U, the gap in r²SCAN of a compound with moments on an open d shell can be several times too narrow."]}, "run_times": {"this_property": ["Drawing of randomly displaced supercells: 2 s on 4 vCPUs (AMD EPYC).", "r²SCAN single point, 48 runs (spin-polarised): from 51 s (96 atoms, 4 k-points) to 12 min (160 atoms, 9 k-points) on 16 vCPUs (AMD EPYC), summing to 2.4 h.", "PBEsol+U single point, 4 runs (spin-polarised): from 8 s (32 atoms, 24 k-points) to 27 s (32 atoms, 80 k-points) on 16 vCPUs (AMD EPYC), summing to 62 s.", "PBEsol+U search for the lowest filling of the orbitals (32 atoms, 9 k-points, spin-polarised, light settings): 2.4 min on 4 vCPUs (AMD EPYC).", "PBEsol+U relaxation (32 atoms, 24 k-points, spin-polarised, 10 steps): 33 s on 16 vCPUs (AMD EPYC).", "PBEsol+U single point with band energies, 3 runs (16 atoms, 144 k-points, spin-polarised): from 14 s (bands at 23 k-points) to 23 s (bands at 78 k-points) on 16 vCPUs (AMD EPYC), summing to 56 s.", "PBEsol+U DFPT permittivity and Born charges with their ground state (16 atoms, 81 k-points, further k-points of its own for the field's response, spin-polarised): 3.2 min on 16 vCPUs (AMD EPYC).", "phono3py, harmonic phonons, after a fit of force constants to given forces (16 atoms, 567 q-points): 43 s on 16 vCPUs (AMD EPYC).", "phono3py, phonon Boltzmann transport by relaxation times with three-phonon scattering, after a fit of force constants to given forces (16 atoms, 567 q-points): 2.2 min on 16 vCPUs (AMD EPYC).", "Together these used 41 vCPU-hours."]}}